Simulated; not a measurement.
{"formula": "Zr4SnSe8", "space_group": "R-3m", "property": "plasma frequency and Fermi velocity", "method": {"name": "r²SCAN+rVV10", "program": "The DFT code and BoltzTraP2 26.3.1", "known_error": "In our tests on 28 metals, its plasma frequencies missed the measured ones by 13% in the median and were mostly too high, most of all in the magnets Fe and FeSn, at 1.7 and 2.6 times the measured."}, "notes": ["BoltzTraP2 interpolated the bands from 189 irreducible k-points. The sums over the Fermi surface are at 300 K, without spin–orbit coupling. The plasma frequency is Drude's, unscreened. All electrons are taken to have one mean free path λ, which isn't calculated. Correlations that make electrons heavier are left out."], "structure": {"cell": {"a": 7.516, "c": 21.001}, "sites": [["Zr", "3a", 0, 0, 0], ["Zr", "9e", 0.5, 0, 0], ["Sn", "3b", 0, 0, 0.5], ["Se", "6c", 0, 0, 0.2577], ["Se", "18h", 0.1649, 0.8351, 0.078]], "relaxed_in": "r²SCAN+rVV10", "starting_structure": "a calculated one from the Alexandria database"}, "values": {"plasma_frequency_eV": 2.65, "rms_fermi_velocity_1e5_m_per_s": 4.27, "resistivity_times_mean_free_path_1e-16_ohm_m2": 30.7, "lowest_plasma_frequency_eV": 0.5, "highest_plasma_frequency_eV": 3.23, "resistivity_times_mean_free_path_along_best_axis_1e-16_ohm_m2": 20.7, "resistivity_times_mean_free_path_along_worst_axis_1e-16_ohm_m2": 813}, "ground_state": {"method": "r²SCAN+rVV10", "program": "dft", "energy_above_hull_meV_per_atom": 72, "magnetic_order": "none"}, "notes_on_the_results": {"notes": ["The plasma frequency is 3.23 eV in the ab plane and 0.50 along c, with a root mean square of 2.65. On their own k-mesh, these sums have 0.39 states per eV and atom at the Fermi level.", "The resistivity times λ is 20.7 × 10⁻¹⁶ Ω m² in the ab plane and 813 along c, with a harmonic mean of 30.7."]}, "run_times": {"this_property": ["r²SCAN+rVV10 single point with band energies, 5 runs (13 atoms, 162 k-points): from 8 s (bands at 32 k-points) to 91 s (bands at 320 k-points) on 16 vCPUs, summing to 2.6 min.", "BoltzTraP2, band interpolation and Boltzmann transport, 3 runs (13 atoms, 5 bands): from 4 s (32 irreducible k-points) to 4 s (189 irreducible k-points) on 4 vCPUs (AMD EPYC), summing to 12 s.", "Together these used 42 vCPU-minutes."]}}